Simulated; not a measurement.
{"formula": "ErCr2Si2", "space_group": "I4/mmm", "property": "relaxed structure and formation energy", "method": {"name": "r²SCAN", "program": "our DFT code", "known_error": "On magnetic metals in our tests, it missed measured formation enthalpies by 0.08 eV per atom and volumes by 2% on average. Its competing phases and elements may have used one too. Put on one zero, their energies agreed within 0.13 meV per atom in nine of ten, but about one magnetic run in fifty ended in another state."}, "notes": ["A learned potential took the relaxation's first steps, and DFT finished it. No distortion of lower symmetry was looked for, except any that an order of spins or orbitals brings, so the crystal may be unstable against one.", "The hull is built from a list of measured and predicted phases of these elements, in the same method. Most of those were relaxed by a learned potential and then loosely by DFT, which in a few left the potential's cell as it was.", "The states at the Fermi level are averaged over about 0.1 eV.", "Our list of phases has no other structure of this formula, so none was compared.", "Er is calculated as trivalent, with its 4f electrons held in the core, so their moment and levels are left out. Its PAW file is pslibrary's, regenerated with an added f projector that was set by agreement with VASP.", "Holding 4f in the core leaves false steps in formation energy from one lanthanide to the next. The energy above the hull mostly cancels these steps. r²SCAN puts the magnetic metals Cr, Fe and Co too low in energy beside many of their compounds, so one that has been made can seem unstable, most of all where that element is among its competing phases. In our tests, the formation energies of CoSb, Co₂P, Zr₂Co, HfCo₂, FeGe, FeSi and Cr₃Si lay about 0.1 to 0.2 eV per atom above measured ones, but those of Pt's alloys with Cr or Fe (CrPt₃, FePt, FePt₃ and Fe₃Pt) lay about as far below. A frozen 4f shell overstates the lanthanides' contraction. In our r²SCAN tests against measured cells, insulators' volumes were typically 2% too large with Pr or Nd and 1 to 2% too small with Dy to Tm, against 0.5% too large with Y, La or Lu.", "r²SCAN can give a metal moments that are too large, or that the real one lacks, and can choose the wrong order.", "r²SCAN's large moments on Cr made several metals' volumes over 5% too large in our tests."], "values": {"formation_energy_eV_per_atom": -0.565, "energy_above_hull_meV_per_atom": 0, "band_gap_eV": 0.0, "states_at_fermi_level_per_eV_per_atom": 0.42, "unenhanced_sommerfeld_coefficient_mJ_per_K2_per_mol_of_atoms": 1.0, "density_g_per_cm3": 6.55, "volume_Å3_per_atom": 16.6, "magnetic_order_without_4f_moments": "antiferromagnetic", "kind_of_order_is_decided_in_this_method": true, "net_moment_without_4f_moments_μB_per_formula_unit": 0.0, "dimensions_of_bonding": 3, "is_polar": false, "nearest_neighbours_Å": {"Si–Si": 2.36, "Cr–Si": 2.47, "Er–Si": 3.03}, "neighbours": {"Er": "8 Si at 3.03 Å and 8 Cr at 3.32 Å", "Cr": "4 Si at 2.47 Å, 4 Cr at 2.79 Å and 4 Er at 3.32 Å", "Si": "1 Si at 2.36 Å, 4 Cr at 2.47 Å and 4 Er at 3.03 Å"}, "shortest_distances_of_other_pairs_Å": {"Er–Er": 3.95}, "lowest_mixture_of_other_formulas": [{"formula": "Cr5Si3", "space_group": "P6_3/mcm", "share_of_atoms": 0.4, "formation_energy_eV_per_atom": -0.216, "structure_is_by_analogy": true}, {"formula": "ErSi", "space_group": "Pnma", "share_of_atoms": 0.4, "formation_energy_eV_per_atom": -0.902, "structure_is_from": "the Materials Project"}, {"formula": "Cr3Si", "space_group": "Pm-3n", "share_of_atoms": 0.2, "formation_energy_eV_per_atom": -0.161, "structure_is_from": "the Materials Project"}], "energy_above_that_mixture_meV_per_atom": -86}, "structure": {"cell": {"a": 3.945, "c": 10.666}, "sites": [["Er", "2a", 0, 0, 0], ["Cr", "4d", 0, 0.5, 0.25], ["Si", "4e", 0, 0, 0.3892]], "relaxed_in": "r²SCAN", "before_relaxation": {"source": "a calculated one from the Materials Project", "space_group": "I4/mmm", "cell": {"a": 4.016, "c": 10.571}, "sites": [["Er", "2a", 0, 0, 0], ["Cr", "4d", 0, 0.5, 0.25], ["Si", "4e", 0, 0, 0.3859]]}}, "measured": ["The measured magnetic order of its Cr atoms is antiferromagnetic, by neutron diffraction (from the paper “Magnetic order in RCr2Si2 intermetallics”).", "The measured magnetic order of its Er atoms is ferromagnetic, by neutron diffraction (from the paper “Magnetic order in RCr2Si2 intermetallics”). The calculation holds the 4f electrons of Er in the core, and so leaves out their moments.", "The measured Néel temperature of its Cr atoms is 692 K (quoted by Szytuła et al., Solid State Communications, 2012).", "The measured direction of the moments of its Cr atoms is along c, by neutron diffraction (quoted by Szytuła et al., Solid State Communications, 2012).", "The measured direction of the moments of its Er atoms is in the basal plane, with the Cr moments along c, below 2.4 K, by neutron diffraction (from the paper “Magnetic order in RCr2Si2 intermetallics”). The calculation holds the 4f electrons of Er in the core, and so leaves out their moments.", "A real order can be non-collinear, or repeat over a longer distance than any of the few arrangements that are calculated."], "notes_on_the_results": {"notes": ["The formation energy is relative to hcp Er (taken without spin, though weak 5d moments would lower it by about 20 meV per atom), antiferromagnetic bcc Cr and diamond Si.", "The Cr₅Si₃ in the mixture lies 29 meV per atom below a measured form, which is in space group I4/mcm (COD 1527284).", "The relaxed crystal is itself among the listed phases, one from the Materials Project, and the Materials Project or the COD lists a sample in its space group."]}, "run_times": {"relaxation_and_ground_state": ["The learned potential PET-OMat, first guess at the structure, which DFT may not use (5 atoms): 6 s on 4 vCPUs (AMD EPYC).", "Our DFT code, r²SCAN single point, 11 runs: from 7 s (5 atoms, 512 k-points, light settings) to 20 s (10 atoms, 256 k-points, spin-polarised, light settings) on 4 vCPUs (AMD EPYC), summing to 2.5 min.", "Our DFT code, r²SCAN single point, 2 runs (10 atoms, 288 k-points, spin-polarised, light settings): 12 to 20 s each on 16 vCPUs.", "Our DFT code, r²SCAN relaxation, 2 runs (5 atoms, 512 k-points, spin-polarised): 23 s (6 steps) and 37 s (14 steps) on 4 vCPUs (AMD EPYC).", "Our DFT code, r²SCAN relaxation (10 atoms, 240 k-points, spin-polarised, 6 steps): 18 s on 16 vCPUs (AMD EPYC).", "Our DFT code, r²SCAN single point with band energies (5 atoms, 1,125 k-points, bands at 284 k-points, spin-polarised): 15 s on 16 vCPUs (AMD EPYC).", "Together these used 32 vCPU-minutes."]}}